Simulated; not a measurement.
{"material": "amorphous SiO₂/largely crystalline HfO₂ with an oxide layer of 75% Na and 25% Tb", "family": "dipole layers between amorphous silica and largely crystalline hafnia", "design": {"dopant": "Na", "codopant": "Tb", "share": 25}, "added_cations_1e14_per_cm2": {"Na": 5.44, "Tb": 1.81}, "method": "Learned potentials made this structure. NEP89 quenched the two films, and PET-MAD relaxed them, and then, with every mass set to 25 u, melted the middle of the stack at 5000 K, held it at 3200 K for 4.5 ps, cooled it to 1400 K in 9 ps and then to 100 K, and relaxed it. r²SCAN in our DFT code at 500 eV (PAW, Γ point, dipole correction) then relaxed it for up to 12 steps, towards 0.12 eV/Å. Atoms tagged 0 stayed where the potentials put them, and those tagged 2 moved as one body. The undoped stacks' and crystalline oxides' values were calculated beforehand in our DFT code, with the same PAW files. A threshold shift is the vacuum step of a blank, which is the same stack with a layer of HfO₂, less this stack's. The learned potential is poor for open 4f shells, so it melted Y in place of Tb, and only the DFT relaxation tells the two apart. There Tb is trivalent, with its 4f electrons held in the core, so their levels are left out of the gap.", "check_against_measurements": "This method missed its check: for six elements, differences between mean shifts were 0.32 V off, where 0.25 was allowed and predicting no change gives 0.44. That supports a large change's direction, and not its size. The other quantities are unchecked. No measured shift was compared for Na. No measured shift was compared for Tb.", "limits": "There is no silicon channel, gate metal or fixed charge, and the layer was put at the interface by hand. The potentials have no explicit long-range electrostatics. PET-MAD's energies favour large dipoles more than r²SCAN's do, so it probably exaggerates differences between layers. The slab's free faces can set its gap. The melt's height is fixed by an assumed volume for each oxide, which the added thickness mostly repeats.", "note": "This is one small glass. Its step scatters from glass to glass by 0.6 to 1.2 V, depending on the layer, so only the mean of many is a prediction. A state's shares are as our DFT code divides it among the atoms, and another division would give other shares.", "caution": "Some of these results are doubtful; see the notes after them.", "zero_of_the_shifts": "The blank only adds HfO₂ to HfO₂, which should shift nothing, yet its vacuum step lies 0.26 ± 0.05 V from that of the stack with no layer, for an unknown cause. So the zero of these shifts is unsure by about that much, and those from the blank were mostly more negative than the measured ones.", "threshold_shift_of_all_cells_V": {"mean": -1.317, "standard_error": 0.083, "cells": 126, "mean_from_the_stack_with_no_layer": -1.059}, "r2SCAN": {"vacuum_step_hafnia_less_silica_eV": -0.172, "slab_gap_eV": 3.623, "highest_filled_state_shares": {"Si": 0.01, "O": 0.94, "Hf": 0.04, "Na": 0.02, "Tb": 0.0}, "lowest_empty_state_shares": {"Si": 0.12, "O": 0.55, "Hf": 0.27, "Na": 0.04, "Tb": 0.01}, "threshold_shift_V": -1.85, "largest_force_left_eV_per_angstrom": 0.057, "dopants": {"Na": {"effective_coordination_number": 4.23, "oxygen_bond_angstrom": 2.356, "share_of_its_oxygens_on_Si": 0.67, "share_of_its_oxygens_on_Hf": 0.62}, "Tb": {"effective_coordination_number": 5.89, "oxygen_bond_angstrom": 2.309, "share_of_its_oxygens_on_Si": 0.36, "share_of_its_oxygens_on_Hf": 0.73}}, "Si_O_Si_bridges": 41, "oxygens_on_one_Si": 14, "O_O_bonds": 0}, "structure_from_the_learned_potentials": {"cell_angstrom": [10.5, 10.5, 29.0], "elements": "Si O Si O Si O Si Si O O O Si O Si O O O Si O O O O Si O Si O O O O Si O O O O O O Si Si Si Si Si O O O O O Si O O O O O O O O O Si O O O Si Si O O O Si O Si O O Si Si O O Hf Hf O O Hf O Hf O O O O Hf Hf O Hf O Hf O O Hf O O O O O Hf O Hf O O O O Hf O O O O Hf O O Hf O O Hf Hf O O Hf O Hf Hf O Hf O O O Hf O O O Hf O O O O O O Hf Hf O Na O O Tb Na Na Na O O O O Na Tb Na", "tags": "01010000111111011111110110011001001011101000011110000010000101001101001012122112212112211222111221112121111122121111221112221212122122122212122211111111111111", "positions_angstrom": [[3.743, 9.258, 7.589], [5.72, 2.822, 11.134], [0.996, 9.025, 6.747], [3.427, 1.56, 10.95], [5.669, 6.847, 7.755], [3.729, 0.395, 7.802], [1.188, 6.043, 6.428], [9.689, 3.949, 6.197], [8.633, 7.165, 14.342], [2.863, 7.205, 14.993], [7.662, 3.736, 12.66], [8.731, 1.335, 9.682], [4.398, 9.546, 15.294], [1.715, 4.334, 11.162], [6.398, 7.084, 9.18], [4.923, 6.559, 12.802], [7.506, 2.439, 15.169], [2.894, 6.369, 16.335], [0.451, 4.569, 10.157], [9.013, 0.281, 10.898], [5.346, 2.897, 13.834], [1.248, 3.181, 12.155], [3.985, 4.706, 6.549], [7.385, 0.74, 12.889], [0.969, 2.028, 13.286], [5.349, 4.508, 5.624], [6.988, 3.467, 7.457], [8.491, 2.763, 10.423], [1.104, 7.608, 10.5], [10.188, 5.199, 8.862], [9.614, 4.097, 7.824], [9.915, 1.61, 13.139], [8.946, 6.193, 9.147], [3.477, 3.138, 6.788], [1.924, 5.687, 12.027], [4.702, 2.614, 8.869], [6.812, 3.499, 14.133], [9.847, 8.221, 14.215], [4.283, 2.77, 10.411], [4.295, 1.884, 7.485], [7.205, 3.479, 11.136], [2.595, 9.152, 6.44], [4.532, 5.652, 7.8], [8.241, 4.316, 5.491], [0.747, 9.041, 8.358], [3.245, 4.072, 10.568], [1.479, 7.274, 12.074], [7.753, 6.894, 11.555], [4.218, 10.196, 12.519], [8.18, 1.117, 6.453], [0.695, 7.567, 6.081], [9.844, 1.242, 8.462], [0.072, 10.287, 6.259], [0.232, 5.026, 5.61], [1.94, 10.1, 10.638], [2.716, 5.594, 6.024], [6.854, 4.629, 6.306], [5.634, 1.477, 6.673], [7.288, 1.22, 8.864], [6.828, 5.04, 14.616], [9.772, 1.103, 6.811], [8.91, 0.421, 12.612], [5.046, 8.304, 7.252], [3.22, 8.6, 8.982], [6.952, 4.818, 10.254], [7.58, 6.303, 10.084], [6.85, 6.189, 6.816], [1.715, 8.856, 9.655], [0.929, 5.877, 8.039], [10.278, 2.436, 6.013], [2.897, 0.273, 11.799], [7.044, 1.832, 7.368], [9.588, 10.291, 17.644], [2.976, 3.122, 21.496], [5.078, 1.286, 17.845], [1.728, 6.614, 23.082], [5.831, 4.868, 23.506], [9.427, 6.509, 17.773], [2.804, 10.072, 19.435], [0.581, 4.865, 23.509], [1.728, 3.116, 23.082], [1.522, 4.888, 19.649], [8.226, 3.116, 21.497], [6.885, 2.009, 18.506], [1.584, 8.61, 18.741], [9.639, 8.364, 21.978], [6.978, 3.116, 23.083], [4.154, 10.008, 17.956], [2.636, 3.034, 19.426], [0.583, 8.365, 23.503], [4.39, 8.368, 21.978], [5.505, 10.118, 21.693], [4.071, 5.021, 19.819], [7.848, 3.53, 19.403], [4.211, 1.627, 15.991], [0.583, 1.367, 23.505], [8.225, 6.619, 21.496], [1.71, 1.266, 19.403], [9.448, 9.569, 13.359], [6.758, 6.946, 13.529], [3.024, 4.87, 23.455], [8.071, 6.844, 19.319], [0.254, 6.613, 21.693], [6.866, 7.854, 18.127], [3.935, 8.275, 19.945], [2.704, 8.203, 12.386], [10.326, 8.538, 17.779], [1.416, 3.304, 17.593], [0.256, 3.117, 21.692], [2.974, 10.116, 21.495], [3.975, 3.051, 17.943], [9.64, 4.864, 21.979], [1.602, 6.182, 17.352], [6.92, 5.116, 18.932], [2.77, 2.981, 16.159], [10.438, 8.46, 15.687], [8.275, 1.37, 23.454], [1.726, 10.115, 23.08], [4.184, 8.294, 13.775], [6.182, 8.817, 13.347], [4.243, 1.352, 19.833], [9.64, 1.367, 21.979], [5.832, 1.366, 23.508], [6.976, 6.617, 23.081], [0.146, 4.826, 18.219], [3.025, 8.366, 23.453], [5.421, 8.639, 16.862], [3.024, 1.368, 23.448], [3.379, 4.845, 15.896], [8.272, 4.868, 23.451], [4.39, 4.868, 21.979], [9.369, 4.938, 19.894], [8.275, 8.367, 23.455], [8.224, 10.118, 21.497], [2.927, 6.588, 19.365], [5.504, 3.117, 21.694], [2.975, 6.617, 21.496], [5.833, 8.369, 23.505], [9.186, 3.297, 17.938], [0.252, 10.116, 21.693], [1.888, 0.749, 12.962], [4.392, 1.366, 21.977], [6.978, 10.117, 23.084], [5.504, 6.619, 21.691], [7.747, 6.268, 16.273], [0.28, 7.357, 13.128], [3.955, 6.977, 17.48], [5.657, 0.686, 14.391], [4.087, 4.801, 13.742], [6.311, 9.882, 11.403], [9.414, 5.382, 12.928], [5.851, 7.359, 15.416], [9.467, 8.224, 19.756], [1.398, 2.649, 14.704], [6.448, 0.067, 16.652], [5.16, 4.98, 17.655], [8.35, 1.345, 16.909], [4.243, 6.414, 10.681]]}, "structure_after_r2SCAN": {"cell_angstrom": [10.5, 10.5, 29.0], "elements": "Si O Si O Si O Si Si O O O Si O Si O O O Si O O O O Si O Si O O O O Si O O O O O O Si Si Si Si Si O O O O O Si O O O O O O O O O Si O O O Si Si O O O Si O Si O O Si Si O O Hf Hf O O Hf O Hf O O O O Hf Hf O Hf O Hf O O Hf O O O O O Hf O Hf O O O O Hf O O O O Hf O O Hf O O Hf Hf O O Hf O Hf Hf O Hf O O O Hf O O O Hf O O O O O O Hf Hf O Na O O Tb Na Na Na O O O O Na Tb Na", "tags": "01010000111111011111110110011001001011101000011110000010000101001101001012122112212112211222111221112121111122121111221112221212122122122212122211111111111111", "positions_angstrom": [[3.743, 9.258, 7.589], [5.738, 2.793, 11.085], [0.996, 9.025, 6.747], [3.331, 1.665, 10.877], [5.669, 6.847, 7.755], [3.729, 0.395, 7.802], [1.188, 6.043, 6.428], [9.689, 3.949, 6.197], [8.62, 7.306, 14.324], [2.778, 7.43, 14.748], [7.654, 3.838, 12.591], [8.733, 1.361, 9.663], [4.325, 9.771, 15.092], [1.741, 4.375, 11.135], [6.398, 7.084, 9.18], [4.971, 6.751, 12.63], [7.383, 2.603, 15.021], [2.782, 6.628, 16.108], [0.472, 4.577, 10.136], [9.027, 0.293, 10.841], [5.257, 3.151, 13.675], [1.3, 3.187, 12.08], [3.985, 4.706, 6.549], [7.378, 0.904, 12.747], [0.955, 2.065, 13.212], [5.349, 4.508, 5.624], [6.988, 3.467, 7.457], [8.5, 2.796, 10.382], [1.068, 7.604, 10.45], [10.188, 5.199, 8.862], [9.614, 4.097, 7.824], [9.901, 1.681, 13.036], [8.946, 6.193, 9.147], [3.477, 3.138, 6.788], [1.922, 5.72, 12.022], [4.702, 2.614, 8.869], [6.732, 3.702, 14.014], [9.849, 8.33, 14.12], [4.28, 2.828, 10.399], [4.295, 1.884, 7.485], [7.202, 3.5, 11.089], [2.595, 9.152, 6.44], [4.532, 5.652, 7.8], [8.241, 4.316, 5.491], [0.747, 9.041, 8.358], [3.283, 4.165, 10.537], [1.473, 7.308, 12.024], [7.798, 6.91, 11.523], [4.202, 10.279, 12.325], [8.18, 1.117, 6.453], [0.695, 7.567, 6.081], [9.844, 1.242, 8.462], [0.072, 10.287, 6.259], [0.232, 5.026, 5.61], [1.878, 10.17, 10.549], [2.716, 5.594, 6.024], [6.854, 4.629, 6.306], [5.634, 1.477, 6.673], [7.288, 1.22, 8.864], [6.818, 5.233, 14.493], [9.772, 1.103, 6.811], [8.888, 0.498, 12.526], [5.046, 8.304, 7.252], [3.22, 8.6, 8.982], [6.929, 4.828, 10.199], [7.581, 6.303, 10.072], [6.85, 6.189, 6.816], [1.706, 8.861, 9.648], [0.929, 5.877, 8.039], [10.278, 2.436, 6.013], [2.841, 0.349, 11.694], [7.044, 1.832, 7.368], [9.558, 10.502, 17.367], [2.818, 3.442, 21.26], [4.994, 1.551, 17.656], [1.569, 6.934, 22.846], [5.673, 5.189, 23.27], [9.323, 6.791, 17.554], [2.685, 10.378, 19.209], [0.423, 5.185, 23.272], [1.57, 3.437, 22.846], [1.383, 5.202, 19.435], [8.068, 3.436, 21.26], [6.796, 2.281, 18.32], [1.507, 8.849, 18.565], [9.481, 8.684, 21.742], [6.82, 3.437, 22.846], [4.046, 10.284, 17.739], [2.523, 3.346, 19.192], [0.425, 8.685, 23.266], [4.232, 8.689, 21.742], [5.347, 10.438, 21.456], [3.937, 5.33, 19.576], [7.745, 3.836, 19.153], [4.156, 1.868, 15.807], [0.425, 1.687, 23.269], [8.067, 6.94, 21.259], [1.592, 1.574, 19.159], [9.404, 9.643, 13.251], [6.768, 7.155, 13.42], [2.866, 5.19, 23.218], [7.968, 7.13, 19.108], [0.095, 6.933, 21.456], [6.752, 8.136, 17.925], [3.83, 8.582, 19.712], [2.71, 8.258, 12.2], [10.272, 8.755, 17.577], [1.354, 3.622, 17.378], [0.098, 3.437, 21.456], [2.816, 10.436, 21.258], [3.906, 3.332, 17.739], [9.482, 5.185, 21.743], [1.472, 6.457, 17.091], [6.843, 5.4, 18.584], [2.725, 3.233, 15.98], [10.528, 8.637, 15.527], [8.117, 1.69, 23.218], [1.568, 10.435, 22.843], [4.189, 8.47, 13.606], [6.22, 9.019, 13.221], [4.114, 1.641, 19.606], [9.482, 1.687, 21.742], [5.674, 1.687, 23.271], [6.818, 6.938, 22.845], [0.04, 5.112, 17.994], [2.867, 8.687, 23.216], [5.297, 8.889, 16.693], [2.866, 1.689, 23.211], [3.284, 5.104, 15.682], [8.114, 5.188, 23.214], [4.232, 5.188, 21.743], [9.232, 5.252, 19.658], [8.117, 8.688, 23.218], [8.066, 10.438, 21.261], [2.792, 6.912, 19.148], [5.346, 3.437, 21.458], [2.817, 6.937, 21.259], [5.675, 8.69, 23.269], [9.103, 3.565, 17.718], [0.093, 10.436, 21.456], [1.863, 0.77, 12.909], [4.234, 1.687, 21.74], [6.82, 10.437, 22.847], [5.346, 6.939, 21.455], [7.562, 6.448, 16.198], [0.262, 7.422, 13.054], [3.822, 7.265, 17.252], [5.633, 0.9, 14.263], [4.033, 5.051, 13.555], [6.274, 10.084, 11.259], [9.36, 5.435, 13.05], [5.717, 7.565, 15.243], [9.341, 8.521, 19.521], [1.329, 2.733, 14.613], [6.359, 0.303, 16.481], [5.023, 5.276, 17.438], [8.279, 1.574, 16.763], [4.198, 6.544, 10.581]]}, "notes_on_the_results": {"known_limit": "Where our DFT code holds a lanthanide's 4f shell in the core, it uses pslibrary's PAW files with an added f projector. That projector was set by agreement with VASP, so a repeat in VASP isn't wholly independent. "}, "run_times": ["melt and quench of 2 cells with the learned potential PET-MAD, 64 runs (158 atoms): 2,491 to 6,196 s each on 4 vCPUs (AMD EPYC, Intel Xeon).", "r²SCAN relaxation in our DFT code, 127 runs (158 atoms): 100 to 1,220 s each on 16 vCPUs (AMD EPYC, Intel Xeon).", "HSE06 single point in our DFT code, 4 runs (158 atoms): 748 to 918 s each on 16 vCPUs (Intel Xeon)."]}